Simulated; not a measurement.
{"formula": "Y4MnS7", "space_group": "Cm", "property": "electric field gradients and quadrupole couplings", "method": {"name": "r²SCAN", "program": "dft", "known_error": "In our tests on 74 crystals, none a known magnet or with a U, 83 quadrupole couplings lay typically 10% from the measured ones, but small ones can be far off, and in four salts with nearly degenerate d orbitals Fe's Mössbauer splittings were mostly 1.6 to 3 times too large."}, "notes": ["The gradients are for atoms at rest. Vzz is the tensor's principal value of largest size. A coupling is the size of eQVzz/h, for the isotope's tabulated quadrupole moment Q (Stone, IAEA, INDC(NDS)-0833, 2021). A site's number counts its element's sites in the structure's order.", "The gradients are those of the magnetic state, whose order, uneven filling of the orbitals or slight distortion can give a site a gradient or an asymmetry that the structure's symmetry forbids. Where it makes a site's atoms differ, the largest is given. An NQR line leaves out the hyperfine field of that order, which would split it.", "The remaining notes are on the crystal's structure and ground state.", "r²SCAN can choose the wrong magnetic order, or give one to a crystal that really has none."], "caution": "Some of these results are doubtful; see the notes after them.", "values": {"sites": {"Y1": {"Vzz_1e21_V_per_m2": -3.76, "asymmetry": 0.11}, "Y2": {"Vzz_1e21_V_per_m2": -1.81, "asymmetry": 0.27}, "Y3": {"Vzz_1e21_V_per_m2": -5.15, "asymmetry": 0.9}, "Y4": {"Vzz_1e21_V_per_m2": 6.47, "asymmetry": 0.76}, "Mn": {"Vzz_1e21_V_per_m2": -1.8, "asymmetry": 0.26, "Vzz_axis": "towards a neighbouring S", "isotope": "55Mn", "quadrupole_coupling_size_MHz": 14.3, "highest_NQR_line_MHz": 4.25}, "S1": {"Vzz_1e21_V_per_m2": 2.84, "asymmetry": 0.31, "isotope": "33S", "quadrupole_coupling_size_MHz": 4.76, "highest_NQR_line_MHz": 2.42}, "S2": {"Vzz_1e21_V_per_m2": -4.79, "asymmetry": 0.21, "isotope": "33S", "quadrupole_coupling_size_MHz": 8.03, "highest_NQR_line_MHz": 4.04}, "S3": {"Vzz_1e21_V_per_m2": -1.98, "asymmetry": 0.19, "isotope": "33S", "quadrupole_coupling_size_MHz": 3.31, "highest_NQR_line_MHz": 1.67}, "S4": {"Vzz_1e21_V_per_m2": -1.23, "asymmetry": 0.16, "isotope": "33S", "quadrupole_coupling_size_MHz": 2.06, "highest_NQR_line_MHz": 1.03}, "S5": {"Vzz_1e21_V_per_m2": -2.21, "asymmetry": 0.06, "isotope": "33S", "quadrupole_coupling_size_MHz": 3.7, "highest_NQR_line_MHz": 1.85}, "S6": {"Vzz_1e21_V_per_m2": -1.97, "asymmetry": 0.34, "isotope": "33S", "quadrupole_coupling_size_MHz": 3.3, "highest_NQR_line_MHz": 1.68}, "S7": {"Vzz_1e21_V_per_m2": 1.92, "asymmetry": 0.87, "isotope": "33S", "quadrupole_coupling_size_MHz": 3.22, "highest_NQR_line_MHz": 1.8}}}, "structure": {"cell": {"a": 12.553, "b": 3.806, "c": 11.473, "beta": 105.22}, "sites": [["Y", "2a", 0, 0, 0], ["Y", "2a", 0.1179, 0, 0.4387], ["Y", "2a", 0.3073, 0, 0.2023], ["Y", "2a", 0.6929, 0, 0.7967], ["Mn", "2a", 0.8893, 0, 0.5846], ["S", "2a", 0.0368, 0, 0.7822], ["S", "2a", 0.2724, 0, 0.6525], ["S", "2a", 0.3393, 0, 0.9534], ["S", "2a", 0.5041, 0, 0.5167], ["S", "2a", 0.6602, 0, 0.0578], ["S", "2a", 0.7483, 0, 0.3667], ["S", "2a", 0.9642, 0, 0.2216]], "relaxed_in": "r²SCAN", "starting_structure": "a calculated one from the Materials Project"}, "ground_state": {"method": "r²SCAN", "program": "dft", "energy_above_hull_meV_per_atom": 34, "magnetic_order": "antiferromagnetic"}, "notes_on_the_results": {"notes": ["By Löwdin's projections, Mn's d orbitals hold 5.32 electrons, and dxy + dx²−y² − (dxz + dyz)/2 − dz² is −0.02, with z along the axis of Vzz. These counts move charge from anions to cations, so they compare only between sites with like neighbours, and to about 0.03 electron. A positive imbalance makes Vzz more positive, but uneven p orbitals, which aren't counted, often outweigh it.", "Where the asymmetry is near 1, Vzz's sign and axis say little.", "The remaining notes are on the crystal's structure and ground state.", "Without a U, the gap in r²SCAN of a compound with moments on an open d shell can be several times too narrow."]}, "run_times": {"this_property": ["r²SCAN single point with electric field gradients (24 atoms, 80 k-points, spin-polarised): 1.7 min on 16 vCPUs (AMD EPYC).", "r²SCAN single point (24 atoms, 80 k-points, spin-polarised): 1.7 min on 16 vCPUs (AMD EPYC).", "Together these used 55 vCPU-minutes."]}}